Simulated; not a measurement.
{"series": "Binding of SO₄²⁻, to give Co(III) with n × sulfate, at a net charge of +3 − 2n", "what_changes": "the number of ligands, n", "about": "These values are gathered from the members' own records, and the series may have further members that aren't given here. A pair of members is compared in the methods that have both. The methods disagree on it if two put it in opposite orders, each by more than any stated margin, and it's otherwise too close to tell if one is within that margin. Signs are counted likewise. A percentage is null where the mean size is within the margin. Agreement between methods doesn't show that they're right.", "quantities": [{"quantity": "log₁₀ K of binding, with 12 outer waters", "methods_and_checks": ["Single points in def2-TZVPD and SMD water, with any CCSD(T) in a local approximation (DLPNO) and near its basis limit, on B3LYP-D4's structures and vibrations of the lowest forms that a learned potential proposed, at 25 °C. Any CCSD(T) has ωB97M-V's outer waters. All methods share their arrangements, which scatter by about 6 kJ/mol a solute, so small differences between members may be chance. Against 553 binding constants that were measured, or follow from measured constants, ωB97M-V's values with 12 outer waters were 2.5 powers of ten off on average (50% of their mean size), with a mean error of +1.8. The other methods' average misses were: PBE0-D3(BJ) 3.3, r²SCAN-D4 2.9, CCSD(T) 2.5 (on 131). Between like-charged cases that differ only in the ion or the ligand, the 2741 changes were off by 67% of their measured mean size, and 92% of the 1754 of a power of ten or more had the right sign. Within one oxidation state, the 2708 changes were off by 67% of their measured mean size, and 92% of the 1736 of a power of ten or more had the right sign. The check of ωB97M-V, whose marks were 2 powers of ten, 50% and 85%, was missed."], "members": [{"member": "n = 1", "note": "[Co(H₂O)₆]³⁺ + SO₄²⁻ ⇌ [Co(SO₄)(H₂O)₅]⁺ + H₂O.", "ωB97M-V": 7.1, "PBE0-D3(BJ)": 8.9, "r²SCAN-D4": 8.7, "CCSD(T)": 10.4}, {"member": "n = 2", "note": "[Co(SO₄)(H₂O)₅]⁺ + SO₄²⁻ ⇌ [Co(SO₄)₂(H₂O)₄]⁻ + H₂O.", "ωB97M-V": 3.9, "PBE0-D3(BJ)": 5.5, "r²SCAN-D4": 5.0}], "agreement": {"margin": 0.5, "all methods": {"on_each_member's_sign": {"agree": 2, "disagree": 0}, "on_each_pair's_order": {"agree": 1, "disagree": 0}}, "PBE0-D3(BJ) against ωB97M-V": {"on_each_member's_sign": {"agree": 2, "disagree": 0}, "on_each_pair's_order": {"agree": 1, "disagree": 0}, "mean_difference": 1.7, "mean_absolute_difference_as_percent_of_the_mean_size": 30.9, "mean_absolute_difference_in_changes_between_members_as_percent_of_their_mean_size": 6.3}, "r²SCAN-D4 against ωB97M-V": {"on_each_member's_sign": {"agree": 2, "disagree": 0}, "on_each_pair's_order": {"agree": 1, "disagree": 0}, "mean_difference": 1.35, "mean_absolute_difference_as_percent_of_the_mean_size": 24.5, "mean_absolute_difference_in_changes_between_members_as_percent_of_their_mean_size": 15.6}}}, {"quantity": "log₁₀ K of binding, with no outer waters", "methods_and_checks": ["Single points in def2-TZVPD and SMD water, with any CCSD(T) in a local approximation (DLPNO) and near its basis limit, on B3LYP-D4's structures and vibrations of the lowest forms that a learned potential proposed, at 25 °C. Each species' form was chosen by ωB97M-V, allowing for outer waters, and so needn't be its lowest without them, or in another method. Against 553 binding constants that were measured, or follow from measured constants, ωB97M-V's values with no outer waters were 9.3 powers of ten off on average (185% of their mean size), with a mean error of +9.3. The other methods' average misses were: PBE0-D3(BJ) 10.0, r²SCAN-D4 10.1, LC-ωPBE-D3(BJ) 10.4, CCSD(T) 9.1 (on 188). Between like-charged cases that differ only in the ion or the ligand, the 2741 changes were off by 121% of their measured mean size, and 93% of the 1754 of a power of ten or more had the right sign. Within one oxidation state, the 2708 changes were off by 120% of their measured mean size, and 93% of the 1736 of a power of ten or more had the right sign. The check of ωB97M-V, whose marks were 2 powers of ten, 50% and 85%, was missed."], "members": [{"member": "n = 1", "note": "[Co(H₂O)₆]³⁺ + SO₄²⁻ ⇌ [Co(SO₄)(H₂O)₅]⁺ + H₂O.", "ωB97M-V": 19.8, "PBE0-D3(BJ)": 21.7, "r²SCAN-D4": 23.0, "LC-ωPBE-D3(BJ)": 20.2, "CCSD(T)": 23.1}, {"member": "n = 2", "note": "[Co(SO₄)(H₂O)₅]⁺ + SO₄²⁻ ⇌ [Co(SO₄)₂(H₂O)₄]⁻ + H₂O.", "ωB97M-V": 15.3, "PBE0-D3(BJ)": 16.4, "r²SCAN-D4": 17.3, "LC-ωPBE-D3(BJ)": 15.4}], "agreement": {"margin": 0.5, "all methods": {"on_each_member's_sign": {"agree": 2, "disagree": 0}, "on_each_pair's_order": {"agree": 1, "disagree": 0}}, "PBE0-D3(BJ) against ωB97M-V": {"on_each_member's_sign": {"agree": 2, "disagree": 0}, "on_each_pair's_order": {"agree": 1, "disagree": 0}, "mean_difference": 1.5, "mean_absolute_difference_as_percent_of_the_mean_size": 8.5, "mean_absolute_difference_in_changes_between_members_as_percent_of_their_mean_size": 17.8}, "r²SCAN-D4 against ωB97M-V": {"on_each_member's_sign": {"agree": 2, "disagree": 0}, "on_each_pair's_order": {"agree": 1, "disagree": 0}, "mean_difference": 2.6, "mean_absolute_difference_as_percent_of_the_mean_size": 14.8, "mean_absolute_difference_in_changes_between_members_as_percent_of_their_mean_size": 26.7}, "LC-ωPBE-D3(BJ) against ωB97M-V": {"on_each_member's_sign": {"agree": 2, "disagree": 0}, "on_each_pair's_order": {"agree": 1, "disagree": 0}, "mean_difference": 0.25, "mean_absolute_difference_as_percent_of_the_mean_size": 1.4, "mean_absolute_difference_in_changes_between_members_as_percent_of_their_mean_size": 6.7}}}, {"quantity": "the product's shortest bond from the centre to that ligand, in Å", "methods_and_checks": ["B3LYP-D4 in C-PCM water, with no outer waters. Each species' form was chosen by ωB97M-V, allowing for outer waters, and so needn't be its lowest without them, or in another method."], "members": [{"member": "n = 1", "note": "In [Co(SO₄)(H₂O)₅]⁺.", "B3LYP-D4": 1.884}, {"member": "n = 2", "note": "In [Co(SO₄)₂(H₂O)₄]⁻.", "B3LYP-D4": 1.914}]}]}